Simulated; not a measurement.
{"title": "AlCl₃(g) → AlCl₂* + Cl*, at two neighbouring top atoms (bare C and bare C) on otherwise H-covered 4H-SiC(000-1)", "sort": "dissociative adsorption", "process": "epitaxy on 4H-SiC from the vapour, or its doping, pretreatment or contamination", "equation": "AlCl₃(g) → AlCl₂* + Cl*", "surface": "H-covered 4H-SiC(000-1): the face that ends in C. Each dangling bond bears H, except at the reacting site. The site is two neighbouring top atoms (C and C), which are bare. What it costs to uncover a site isn't counted. In the equation, * marks a group on the surface.", "molecules": ["aluminium trichloride"], "series": [{"series": "dissociative adsorption, as the reaction changes (crystal: 4H-SiC; face: (000-1); cover of the other sites: H; at two neighbouring top atoms (bare C and bare C))", "what_changes": "the reaction", "here": "AlCl₃(g) → AlCl₂* + Cl*"}, {"series": "dissociative adsorption, as the face changes (reaction: AlCl₃(g) → AlCl₂* + Cl*; crystal: 4H-SiC; cover of the other sites: H)", "what_changes": "the face", "here": "(000-1), at two neighbouring top atoms (bare C and bare C)"}], "method": {"slab": "The slab has 8 atomic layers, and was built at the bulk's r²SCAN+rVV10 lattice constants. Its lowest two layers are held, as is the underside's ending of H. The top's reconstruction and cover were chosen, and weren't tested against others. For this record DFT relaxed all but the 36 held atoms of the slab's 118 (Si₄₈C₄₈H₂₂), in a periodic cell of 10.65 by 10.65 Å at 120° (0.98 nm²) that is 25 Å high.", "dft": "Plane-wave PAW DFT in our DFT code, with a cutoff of 510 eV (around which the plane waves fade out), a 2×2 mesh of k-points shifted from Γ by 0.5 and 0.5 of a step, Gaussian smearing of 0.02 eV and a dipole correction. Each gas is one molecule in a box, at the same cutoff. Structures were converged on r²SCAN+rVV10's own forces, to 0.03 eV/Å unless a doubt says otherwise, by our optimiser, in which a learned potential only chooses the next point. Each energy is then a single point with a search for lower electronic states, magnetic ones included. The values in HSE06-D3(BJ), rev-vdW-DF2, RPBE and ωB97M-V are such single points on r²SCAN+rVV10's structures, and not those methods' own minima or saddles. RPBE has no dispersion term, so can put a state that dispersion binds, as it does a large adsorbed molecule, far too high.", "search": "Paths were searched with the potential PET-MAD (PET-MAD-S 1.6, learned from r²SCAN without spin), with D3(BJ) added. From 2 choices of reacting atoms it relaxed 80 poses with the bonds half made, tried to climb from 2 of them to saddles, and drove the bonds from 26 other starts, and found 26 paths, repeats included. One of the lowest paths was then tried in DFT. A lower path, or another reaction altogether, may exist. Any barrier between the gas and the path's start wasn't searched for in DFT.", "zero_point_terms": "They are harmonic, from the vibrations of 11 atoms at and around the reacting bonds, with all the others held. Each is for r²SCAN+rVV10's own states, and needn't suit a method whose value is between others.", "warnings": "The optimiser's points go through the program's interface for dynamics, which can warn of a trajectory's energy whenever the search jumps to an unrelated structure. A real change of electronic state at a given structure shows against its single point, and is then listed as a doubt."}, "known_errors": ["This sort of step missed our check against measurements. Against 3 measured activation energies of hydrides' and HCl's sticking on Si(001) and Ge(001), with zero-point terms added and the lowest of our mechanisms for each, r²SCAN+rVV10 was off by 0.33 eV on average (98% of their mean size), and too low in each. On the same structures the error was 0.26 eV (77%) in HSE06-D3(BJ), 0.21 eV (62%) in rev-vdW-DF2, 0.19 eV (57%) in RPBE. An apparent activation energy of sticking is only a rough measure of the saddle's energy from the gas.", "In 94 random steps of this kind, a second search with two to four times the tries found a path more than 0.1 eV lower, or one with no barrier, in 6, where barriers averaged 1.0 eV. Six slower ones hadn't ended, and neither search can find a mechanism that wasn't among its routes.", "On our structures, mostly of non-metals, VASP's single points repeated 133 of r²SCAN+rVV10's barriers to 0.008 eV on average (1% of their mean size), and 159 reaction energies to 0.012 eV (1%). A finer k-mesh moved such values by under 0.01 eV on average (under 1%), and by 0.17 eV at most.", "Energies are electronic ones, extrapolated to no smearing, with no zero-point, thermal or entropy terms and no spin–orbit coupling. They hold for this slab and coverage, and the slab's size wasn't varied for this case."], "doubts": ["Some of these results are doubtful; see the notes after them."], "reacting_bonds": {"site_and_mechanism": "AlCl₂ goes to a surface C atom and Cl to the other", "bonds_to_form": ["Al119–C6", "Cl120–C1"], "bonds_to_break": ["Al119–Cl120"]}, "outcome": "No stable product was found. The atoms were dragged into the product's bonding, and fell out of it when they were let go.", "values": [{"quantity": "barrier", "definition": "No saddle was found, in r²SCAN+rVV10. The other methods didn't test that.", "eV": null}, {"quantity": "adsorption energy", "definition": "The energy of the path's start less that of the reactants apart. It's negative where the gas binds. In that state C1–Cl120 formed already, though none of the step's bonds has parted. Only places near the reacting sites were searched.", "eV": {"r²SCAN+rVV10": -3.08, "HSE06-D3(BJ)": -3.58, "rev-vdW-DF2": -3.24, "RPBE": -2.03, "ωB97M-V": -3.64}, "agreement": "The slab's 4 methods with dispersion agree on the sign, and span 0.56 eV, or 18% of r²SCAN+rVV10's value. RPBE, without dispersion, has the same sign as r²SCAN+rVV10.", "zero_point_term_to_add_eV": {"r²SCAN+rVV10": 0.05}}], "states": {"about": "All of these are r²SCAN+rVV10's, unless a key names another method. An atom's number is its place in the cell, and a bonded neighbour is any atom within about 1.3 times the sum of the covalent radii, which at a saddle can be a mere contact. Energies count from the surface before the step, with any arriving gas far away. Atoms' moments are Hirshfeld's. A slab's gap and edges are those of the whole thin slab at its k-points, surface states and underside included, so they aren't the material's own. Those points omit Γ, so they can overstate even the slab's gap, and serve only to compare states. Where a molecule has no bound empty level, its LUMO is a state of its box. The dipole is the whole cell's, and is positive where its positive end is on top.", "in_order": [{"state": "the surface before the step", "is": "a minimum", "bonded_neighbours_Å": {"C1": "Si16 1.84, Si23 1.84, Si13 1.84", "C6": "Si16 1.84, Si20 1.84, Si17 1.84"}, "bader_charges_e": {"C1": -2.32, "C6": -2.32}, "moments_muB": {"cell": 2.0, "C1": 0.59, "C6": 0.59, "Si16": 0.11}, "gap_eV": {"r²SCAN+rVV10": 1.25, "HSE06-D3(BJ)": 1.89}, "band_edges_from_the_vacuum_eV": {"r²SCAN+rVV10": {"highest_filled": -4.38, "lowest_empty": -3.13}, "HSE06-D3(BJ)": {"highest_filled": -4.74, "lowest_empty": -2.85}}, "dipole_e_Å": 1.0}, {"state": "the arriving gas", "is": "a molecule of AlCl₃", "lengths_Å": {"Al119–Cl120": 2.07}, "bonded_neighbours_Å": {"Al119": "Cl121 2.07, Cl122 2.07, Cl120 2.07", "Cl120": "Al119 2.07"}, "bader_charges_e": {"Al119": 2.44, "Cl120": -0.81}, "homo_lumo_gap_eV": {"r²SCAN+rVV10": 6.51, "HSE06-D3(BJ)": 7.14}}, {"state": "the path's start", "is": "a minimum", "energy_eV": -3.08, "lengths_Å": {"Al119–C6": 1.95, "Cl120–C1": 1.87, "Al119–Cl120": 2.48}, "bonded_neighbours_Å": {"C1": "Cl120 1.87, Si16 1.90, Si13 1.90, Si23 1.90", "C6": "Si16 1.87, Si17 1.88, Si20 1.88, Al119 1.95", "Al119": "C6 1.95, Cl121 2.12, Cl122 2.12, Cl120 2.48, Si16 3.00", "Cl120": "C1 1.87, Al119 2.48"}, "bader_charges_e": {"C1": -1.89, "C6": -2.92, "Al119": 2.42, "Cl120": -0.43, "sum over the atoms from the gas": 0.32}, "gap_eV": {"r²SCAN+rVV10": 2.91, "HSE06-D3(BJ)": 3.62}, "dipole_e_Å": 0.36, "other_bonds_since_the_reactants": "Si16–Al119 formed"}, {"state": "the path's end", "is": "no minimum, but the point to which the atoms were dragged", "energy_eV": -2.97, "lengths_Å": {"Al119–C6": 1.94, "Cl120–C1": 1.84, "Al119–Cl120": 2.86}}]}, "structures": {"about": "Positions in Å of the reacting groups and the atoms that hold them, with the vacuum along +z. The slab is periodic in its plane, so two bonded atoms may be printed a cell apart. The minima and saddles are r²SCAN+rVV10's.", "the path's start": "C1 3.55 0.03 15.59; C6 3.55 3.05 15.71; Si13 1.74 0.00 15.03; Si16 4.46 1.58 15.00; Si17 1.78 3.07 15.06; Si20 4.43 4.59 15.09; Si23 4.46 -1.56 15.06; Al119 3.55 2.69 17.63; Cl120 3.55 0.22 17.45; Cl121 1.82 3.03 18.81; Cl122 5.29 3.03 18.81"}, "notes_on_the_results": {"doubts": ["One of the potential's lowest adsorbed complexes reacted as DFT relaxed it, by this step or another, so there may be a way with no barrier, or a deeper well before the saddle.", "The total spin changes between the reactants apart and the path's start. The crossing between the spin states wasn't calculated, and may lie higher or slow the step."]}, "run_times": ["relaxations with the learned potential PET-MAD and D3(BJ) (118 atoms): 44 s on 8 vCPUs (AMD EPYC).", "r²SCAN+rVV10 relaxation in our DFT code, with the learned potential PET-MAD choosing the steps, 6 runs (118 to 122 atoms): 58 to 283 s each on 16 vCPUs (AMD EPYC, Intel Xeon).", "r²SCAN+rVV10 single point in our DFT code, with a search for lower electronic states, 8 runs (118 to 122 atoms): 113 to 177 s each on 16 vCPUs (AMD EPYC, AMD EPYC 9755, Intel Xeon).", "search for the step's paths with the learned potential PET-MAD and D3(BJ) (122 atoms): 556 s on 16 vCPUs (AMD EPYC).", "r²SCAN+rVV10 relaxation of a molecule in our DFT code, with the learned potential PET-MAD choosing the steps (4 atoms): 15 s on 8 vCPUs (AMD EPYC).", "r²SCAN+rVV10 single point of a molecule in our DFT code, with a search for lower electronic states (4 atoms): 17 s on 8 vCPUs (AMD EPYC).", "r²SCAN+rVV10 search for saddles and their ends in our DFT code, with the learned potential PET-MAD choosing the steps (122 atoms): 1,422 s on 16 vCPUs (AMD EPYC).", "rev-vdW-DF2 single point of a molecule in our DFT code, with a search for lower electronic states (4 atoms): 14 s on 8 vCPUs (AMD EPYC).", "RPBE single point of a molecule in our DFT code, with a search for lower electronic states (4 atoms): 5 s on 8 vCPUs (AMD EPYC).", "HSE06-D3(BJ) single point of a molecule in our DFT code, with a search for lower electronic states (4 atoms): 14 s on 8 vCPUs (AMD EPYC).", "ωB97M-V single point of a molecule in our DFT code, with a search for lower electronic states (4 atoms): 46 s on 8 vCPUs (AMD EPYC).", "rev-vdW-DF2 single point in our DFT code, with a search for lower electronic states, 2 runs (118 to 122 atoms): 53 to 137 s each on 16 vCPUs (AMD EPYC).", "RPBE single point in our DFT code, with a search for lower electronic states, 2 runs (118 to 122 atoms): 49 to 194 s each on 16 vCPUs (AMD EPYC, Intel Xeon).", "HSE06-D3(BJ) single point in our DFT code, with a search for lower electronic states (118 atoms): 16 s on one H200.", "ωB97M-V single point in our DFT code, with a search for lower electronic states (118 atoms): 40 s on one H200.", "HSE06-D3(BJ) single point in our DFT code, with a search for lower electronic states (122 atoms): 289 s on 16 vCPUs (AMD EPYC).", "ωB97M-V single point in our DFT code, with a search for lower electronic states (122 atoms): 1,701 s on 16 vCPUs (AMD EPYC).", "r²SCAN+rVV10 force constants by finite differences in our DFT code (4 atoms): 72 s on 8 vCPUs (AMD EPYC).", "r²SCAN+rVV10 force constants by finite differences in our DFT code, 2 runs (118 to 122 atoms): 468 to 549 s each on 16 vCPUs (AMD EPYC).", "search for the lowest product with the learned potential PET-MAD and D3(BJ) (122 atoms): 189 s on 16 vCPUs (AMD EPYC)."]}